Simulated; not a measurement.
{"formula": "Ag4ICl3", "space_group": "I-42m", "property": "spin–orbit splittings at the band edges", "method": {"name": "r²SCAN with spin–orbit coupling", "program": "dft", "known_error": "In our tests on 11 semiconductors with no atom heavier than tellurium, r²SCAN's split-off energies were typically 5% under the measured ones (in Carrier and Wei, arXiv:cond-mat/0403409), while its gaps are usually too narrow, and its spin splittings have had only one test against measurement (Sakano et al., arXiv:1205.3005)."}, "notes": ["The bands, and so the gap, were made self-consistent with spin–orbit coupling, with no atom moved.", "The remaining notes are on the crystal's structure and ground state.", "r²SCAN+rVV10 puts Cu's and Ag's filled d levels too high, so such a compound's gap is typically 1 to 2 eV too narrow, and can close."], "structure": {"cell": {"a": 6.071, "c": 12.173}, "sites": [["Ag", "8i", 0.2339, 0.2339, 0.3674], ["I", "2a", 0, 0, 0], ["Cl", "2b", 0, 0, 0.5], ["Cl", "4d", 0, 0.5, 0.25]], "relaxed_in": "r²SCAN+rVV10", "starting_structure": "a calculated one from the Open Quantum Materials Database"}, "values": {"r²SCAN_gap_without_the_coupling_eV": 1.64, "r²SCAN_gap_with_the_coupling_eV": 1.59, "valence_top_at": "Γ", "conduction_bottom_at": "Γ", "valence_split_off_energy_eV": 0.086, "valence_spin_splitting_meV": 0, "valence_spin_splitting_coefficient_α_eV_Å": 0.1, "conduction_spin_splitting_meV": 0, "conduction_spin_splitting_coefficient_α_eV_Å": "under 0.05"}, "ground_state": {"method": "r²SCAN+rVV10", "program": "dft", "energy_above_hull_meV_per_atom": 76, "magnetic_order": "none"}, "notes_on_the_results": {"notes": ["Without the coupling, the valence edge at Γ has three levels within 24 meV. With it, the second pair of levels there lies 21 meV lower than the first, and the third 99 meV lower. That fits one threefold level which the crystal field has split, with a split-off energy of 86 meV, though the levels' orbitals weren't examined.", "Without the coupling, the conduction edge isn't a threefold level that lies clear of the other bands, so it gets no split-off energy.", "Spins at the valence edge: the band's two branches lie within 1 meV of each other. Near Γ they part by 2αk, with a linear coefficient α of 0.10 eV Å across [0 0 1] and next to nothing along it. The two branches carry next to no spin.", "Spins at the conduction edge: the band's two branches lie within 1 meV of each other. Near Γ they have no splitting that is linear in k, or one with a coefficient under 0.05 eV Å."]}, "run_times": {"this_property": ["r²SCAN single point, 2 runs (8 atoms): 11 s (75 k-points) and 17 s (200 k-points) on 4 vCPUs (Intel Xeon).", "r²SCAN single point with band energies, 2 runs (8 atoms, 75 k-points): 16 s (bands at 3 k-points) and 18 s (bands at 49 k-points) on 4 vCPUs (Intel Xeon).", "r²SCAN+SOC single point with band energies (8 atoms, 75 k-points, with a search for the band edges over many further k-points): 16 s on 16 vCPUs (AMD EPYC).", "Together these used 8.4 vCPU-minutes."]}}